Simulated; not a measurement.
{"formula": "MgHfWO6", "space_group": "P4_2nm", "property": "Seebeck coefficient against doping and temperature", "of": {"carriers": "holes"}, "method": {"name": "Boltzmann equation at a constant relaxation time, on r²SCAN's bands with spin–orbit coupling", "program": "The DFT code and BoltzTraP2 26.3.1", "known_error": "In our only tests with gaps over 1 eV in r²SCAN, on three oxides and TiCoSb, whose gaps reach 2.2 eV, it fell short of all 14 measured coefficients, typically by a third. Our checks add no k-points between the lines that a note describes, so a value can occasionally be off by several times what they show, above all where many bands cross near an edge, as in a supercell."}, "notes": ["Each mass is that of one parabolic band with as many holes and the same conductivity or Seebeck coefficient.", "The values without an axis are for grains of all orientations side by side.", "While one sign of carrier conducts, the coefficient depends on how the relaxation time changes with energy, and not on its length. The second set of values has scattering in proportion to the density of states, which in doped crystals missed measurements by more, nearly always falling short, and sometimes had the wrong sign.", "The highest power factor is sought among the dopings of 10¹⁷ to 10²¹ per cm³ that give the coefficient the carriers' own sign, and leave the Fermi level within 0.5 eV of the gap.", "Doping only moves the Fermi level in the static crystal's bands, which is crude at 10²¹ per cm³. Phonon drag and polarons are left out, and whether the crystal can be so doped or so heated isn't calculated.", "The remaining notes are on the crystal's structure and ground state.", "The gap in r²SCAN is typically 20 to 30% too narrow, by our tests."], "structure": {"cell": {"a": 4.739, "c": 9.233}, "sites": [["Mg", "2a", 0, 0, 0], ["Hf", "2a", 0, 0, 0.3316], ["W", "2a", 0, 0, 0.6671], ["O", "4c", 0.1904, 0.1904, 0.5132], ["O", "4c", 0.1922, 0.1922, 0.8213], ["O", "4c", 0.2121, 0.2121, 0.17]], "relaxed_in": "r²SCAN", "starting_structure": "a calculated one from the Alexandria database"}, "values": {"net_doping_per_cm3": [1e+18, 1e+19, 1e+20, 1e+21], "seebeck_coefficient_microvolt_per_K": {"300 K": [589, 392, 202, 59], "600 K": [677, 479, 283, 111], "900 K": [728, 530, 333, 149]}, "seebeck_coefficient_with_scattering_by_density_of_states_microvolt_per_K": {"300 K": [545, 348, 162, 33], "600 K": [629, 431, 236, 68], "900 K": [675, 477, 280, 97]}, "seebeck_coefficient_by_axis_microvolt_per_K": {"a": {"300 K": [589, 391, 201, 61], "600 K": [677, 479, 284, 112], "900 K": [730, 531, 335, 152]}, "c": {"300 K": [null, null, 203, null], "600 K": [676, 478, 282, 106], "900 K": [723, 525, 328, 142]}}, "conductivity_over_relaxation_time_1e18_per_ohm_m_s": {"300 K": [0.013, 0.13, 1.3, 12], "600 K": [0.013, 0.13, 1.3, 12], "900 K": [0.012, 0.12, 1.2, 11]}, "conductivity_over_relaxation_time_by_axis_1e18_per_ohm_m_s": {"a": {"300 K": [0.014, 0.14, 1.4, 13], "600 K": [0.014, 0.14, 1.4, 13], "900 K": [0.013, 0.13, 1.3, 12]}, "c": {"300 K": [null, null, 1.1, 11], "600 K": [0.011, 0.11, 1.1, 9.8], "900 K": [0.0098, 0.098, 0.97, 8.8]}}, "fermi_level_below_the_valence_band_top_eV": {"300 K": [-0.11, -0.05, 0.02, 0.16], "600 K": [-0.28, -0.16, -0.03, 0.15], "900 K": [-0.47, -0.29, -0.11, 0.12]}, "conductivity_mass_in_electron_masses": {"300 K": [2.1, 2.1, 2.1, 2.3], "600 K": [2.2, 2.2, 2.2, 2.4], "900 K": [2.4, 2.4, 2.4, 2.6]}, "seebeck_mass_in_electron_masses": {"300 K": [2.1, 2.1, 2.1, 2.0], "600 K": [2.1, 2.1, 2.1, 2.0], "900 K": [2.0, 2.0, 2.0, 2.0]}, "highest_power_factor_over_relaxation_time_1e10_W_per_m_K2_s": {"300 K": 6.0, "600 K": 15, "900 K": 24}, "doping_at_that_power_factor_per_cm3": {"300 K": 2e+20, "600 K": 6e+20, "900 K": 9e+20}, "seebeck_coefficient_at_that_power_factor_microvolt_per_K": {"300 K": 137, "600 K": 146, "900 K": 157}, "gap_of_these_bands_eV": 2.9}, "ground_state": {"method": "r²SCAN", "program": "dft", "energy_above_hull_meV_per_atom": 66, "magnetic_order": "none"}, "notes_on_the_results": {"notes": ["The bands have a gap of 2.90 eV, against a gap of 2.95 eV without spin–orbit coupling.", "Within 0.3 eV of their top, the valence bands have maxima at Γ (one valley).", "The sums count the calculated bands' states within 1.2 eV of the band edges, with BoltzTraP2's limit on the Fermi function's argument (fd._FD_XMAX) set to 60. For the second set, our script finds the mean squared velocity at each energy in bins of 0.005 meV, on up to eight randomly shifted k-meshes.", "BoltzTraP2 interpolated the bands from 242 k-points that symmetry leaves distinct, and misses further points near the edges by about 1 meV. The crystal's lattice planes lie up to 9.2 Å apart, so each k-point near a band edge was put on a line of 12 across the zone, at right angles to those planes. As a check, the sums were repeated with lines of half as many, and with a Fourier series that is smoother from one line to the next, each time with other random shifts. That changes the given tables of Seebeck coefficients and conductivities by 5% or less, with a coefficient's size taken as at least 86 μV/K and at most 500. Any that it changes by over 5%, or doesn't give, is null, as is an axis's coefficient wherever its conductivity is. So is any mass or power factor that rests on one, or itself changes by over 10%, or whose best doping isn't settled."]}, "run_times": {"this_property": ["r²SCAN+SOC single point with band energies, 3 runs (18 atoms, 75 k-points): from 13 s (bands at 8 k-points) to 29 s (bands at 67 k-points) on 16 vCPUs (AMD EPYC), summing to 61 s.", "r²SCAN+SOC single point with band energies (18 atoms, 75 k-points, bands at 171 k-points): 12 min on 16 vCPUs (Intel Xeon).", "BoltzTraP2, band interpolation and Boltzmann transport, 3 runs (18 atoms, 28 bands): from 27 s (143 irreducible k-points) to 42 s (242 irreducible k-points) on 4 vCPUs (AMD EPYC), summing to 1.8 min.", "BoltzTraP2, band interpolation and search for valleys (18 atoms, 28 bands, 77 irreducible k-points): 3 s on 4 vCPUs (AMD EPYC).", "Together these used 3.7 vCPU-hours."]}}